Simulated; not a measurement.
{"formula": "Ba2Rh6SnAs", "space_group": "R-3", "property": "relaxed structure and formation energy", "method": {"name": "r²SCAN", "program": "dft", "known_error": "On alloys and other crystals with few anions or none in our tests, it missed measured formation enthalpies by 0.05 eV per atom and volumes by 1.5% on average. Its competing phases and elements may have used any of our builds. Put on one zero, their energies agreed within 0.13 meV per atom in nine of ten, but about one magnetic run in fifty ended in another state."}, "notes": ["A learned potential took the relaxation's first steps, and DFT finished it. No distortion of lower symmetry was looked for, except any that an order of spins or orbitals brings, so the crystal may be unstable against one.", "The values with spin–orbit coupling rest on a further run, with no atom moved. All the others leave it out.", "The hull is built from a list of measured and predicted phases of these elements, in the same method. Most of those were relaxed by a learned potential and then loosely by DFT, which in a few left the potential's cell as it was.", "In our tests the cohesive energies of 22 transition metals missed by 0.4 eV per atom on average, and a compound carries its elements' errors in proportion.", "The states at the Fermi level are averaged over about 0.1 eV.", "Our list of phases has no other structure of this formula, so none was compared.", "r²SCAN puts grey tin, the reference for Sn, about 0.1 eV per atom too far below white tin, the metal (against the real difference in Mehl et al., arXiv:2010.07168). So a metal's formation energy can be about 0.1 eV too high for each Sn atom, as our fit to measured intermetallics also finds, with a wide scatter. That changes its energy above the hull only where elemental Sn is a competing phase."], "structure": {"cell": {"a": 6.602, "c": 16.715}, "sites": [["Ba", "6c", 0, 0, 0.3055], ["Rh", "18f", 0.0503, 0.253, 0.1337], ["Sn", "3a", 0, 0, 0], ["As", "3b", 0, 0, 0.5]], "relaxed_in": "r²SCAN", "before_relaxation": {"source": "a calculated one from the Alexandria database", "space_group": "R-3", "cell": {"a": 6.669, "c": 16.865}, "sites": [["Ba", "6c", 0, 0, 0.306], ["Rh", "18f", 0.0504, 0.2535, 0.1335], ["Sn", "3a", 0, 0, 0], ["As", "3b", 0, 0, 0.5]]}}, "values": {"formation_energy_eV_per_atom": -0.442, "energy_above_hull_meV_per_atom": 71, "cohesive_energy_eV_per_atom": 4.73, "band_gap_eV": 0.0, "states_at_fermi_level_per_eV_per_atom": 0.98, "unenhanced_sommerfeld_coefficient_mJ_per_K2_per_mol_of_atoms": 2.31, "density_g_per_cm3": 8.57, "volume_Å3_per_atom": 21.03, "magnetic_order": "none", "list_of_orders": [{"order": "spins opposed in all of the Rh–Rh pairs at 4.72 Å (0.2 μB on Rh)", "energy_meV_per_magnetic_atom": -2.2}, {"order": "parallel spins (0.2 μB on Rh)", "energy_meV_per_magnetic_atom": -1.2}, {"order": "no moments", "energy_meV_per_magnetic_atom": 0}], "formation_energy_with_spin_orbit_eV_per_atom": -0.441, "band_gap_with_spin_orbit_eV": 0.0, "states_at_fermi_level_with_spin_orbit_per_eV_per_atom": 0.97, "dimensions_of_bonding": 3, "is_polar": false, "nearest_neighbours_Å": {"Rh–As": 2.48, "Rh–Sn": 2.71, "Ba–As": 3.25}, "neighbours": {"Ba": "1 As at 3.25 Å, 9 Rh (3 at 3.25, 3 at 3.34 and 3 at 3.63 Å) and 3 Sn at 3.84 Å", "Rh": "1 As at 2.48 Å, 5 Rh (2 at 2.65, 2 at 2.66 and 1 at 2.73 Å) and 1 Sn at 2.71 Å", "Sn": "6 Rh at 2.71 Å and 6 Ba at 3.84 Å", "As": "6 Rh at 2.48 Å and 2 Ba at 3.25 Å [distorted AsRh₆Ba₂ cube]"}, "shortest_distances_of_other_pairs_Å": {"Ba–Ba": 3.92}, "lowest_mixture_of_other_formulas": [{"formula": "Rh", "share_of_atoms": 0.443}, {"formula": "BaRh3Sn2", "space_group": "P6/mmm", "share_of_atoms": 0.3, "formation_energy_eV_per_atom": -0.59, "structure_is_from": "Alexandria"}, {"formula": "Ba20As13", "space_group": "Fdd2", "share_of_atoms": 0.236, "formation_energy_eV_per_atom": -1.331, "structure_is_from": "the Materials Project"}, {"formula": "BaRhAs", "space_group": "P2_13", "share_of_atoms": 0.021, "formation_energy_eV_per_atom": -1.026, "structure_is_from": "OQMD"}], "energy_above_that_mixture_meV_per_atom": 71}, "notes_on_the_results": {"notes": ["The formation energy is relative to bcc Ba, fcc Rh, grey Sn and black As (not its usual form).", "This is the lowest state found from 13 collinear starts. The list's distances and energies, per Rh, are from rougher runs with fewer k-points, on the structure relaxed from parallel spins. With the two compared states relaxed and with the full k-points, the lowest of them loses its moments."]}, "run_times": {"relaxation_and_ground_state": ["The learned potential PET-MAD, first guess at the structure, which DFT may not use (10 atoms): 8 s on 4 vCPUs (AMD EPYC).", "r²SCAN single point, 7 runs (10 atoms): from 16 s (162 k-points, light settings) to 52 s (162 k-points, spin-polarised, light settings) on 4 vCPUs (Intel Xeon), summing to 3.2 min.", "r²SCAN single point, 16 runs: from 6 s (20 atoms, 81 k-points, spin-polarised, light settings) to 99 s (20 atoms, 256 k-points, spin-polarised) on 16 vCPUs, summing to 6.5 min.", "r²SCAN relaxation, 3 runs: from 11 s (10 atoms, 6×6×6 k-mesh, 5 steps) to 46 s (20 atoms, 108 k-points, spin-polarised, 4 steps) on 16 vCPUs (Intel Xeon), summing to 94 s.", "r²SCAN single point with band energies (10 atoms, 6×6×6 k-mesh, bands at 172 k-points): 15 s on 16 vCPUs (Intel Xeon).", "r²SCAN single point with density of states (10 atoms, 98 k-points, 784-point k-mesh for the density of states): 14 s on 16 vCPUs (Intel Xeon).", "r²SCAN+SOC single point with density of states (10 atoms, 98 k-points, 784-point k-mesh for the density of states): 25 s on 16 vCPUs (AMD EPYC).", "Together these used 2.6 vCPU-hours."]}}